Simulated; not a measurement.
{"material": "A free film of brookite (Pbca) TiO2 with (111) faces, 5 layers of cations thick, at its crystal's own lattice, bare", "series": ["A free film of brookite (Pbca) TiO2 with (111) faces, at its crystal's own lattice, bare. What changes is the thickness."], "method": "Plane-wave PAW DFT in VASP 6.6.1, with static nuclei and a 600 eV cutoff, on a neutral periodic film of Ti40O80 with 14 Å of vacuum and a dipole correction. It was cut from the crystal's r²SCAN+rVV10 structure (indexed on a cell of 9.167, 5.441 and 5.123 Å at 90.0°, 90.0° and 90.0°), with a face of 7.474 × 10.501 Å at 109.5°. Energies are on a 2×1 k-mesh that is shifted off Γ. Levels are on a 2×2 one with Γ, which can miss a band's edge, and so are HSE06's energies, as differences from r²SCAN+rVV10's. One-shot HSE06 is HSE06's energy and levels on r²SCAN+rVV10's orbitals, without self-consistency. There is no vibrational energy, substrate or electrode. The learned potential PET-MAD, with an electrostatic term of ours, relaxed 2529 arrangements of a face on 4 cuts of the crystal, with the inside held, and then 41 whole films. It also relaxed 1 start made from the forms that like films take at another thickness or strain, in a smaller cell or in a like compound. With steps from PET-MAD, r²SCAN+rVV10 relaxed 1 structure. No larger cell was searched, and no other phase unless this film or a like one fell into it. Every atom was free, with no symmetry. The other functionals' values are single points on that structure and on its crystal's. By our own marks, a film keeps its phase if at most a twentieth of its middle layers' bonds break, as few are new, and as vectors they lie within 0.35 Å of the crystal's on average. A bond that moves by over 1.2 Å counts as broken.", "known_errors": ["r²SCAN+rVV10's bare surface energies, as means over Wulff shapes, against 17 measured on oxides, nearly all by calorimetry on powders: 28% off on average (our mark is 25%), and 7 are too large in size; the changes between them are 79% off (mark 50%), and 37 of 49 go the right way. This missed our marks. The measurements disagree too: monoclinic ZrO2 has 3.45 J/m² by its heat of solution (Radha et al., 2009), and 1.93 by that of adsorbing water (Drazin and Castro, 2015).", "r²SCAN+rVV10's shifts of the outer atoms, against 18 from diffraction on TiO2, Al2O3, MgO and ZnO: 64% off on average (our mark is 40%), and 12 are too large in size; 16 of 18 have the right sign. This missed our marks.", "The crystals' ionisation energies in HSE06, one-shot or self-consistent, against 9 from photoemission on oxides and GaN: 7% off on average (our mark is 10%), and 3 are too large in size; the changes between them are 71% off (mark 50%), and 24 of 27 go the right way. This missed our marks.", "A search with twice the effort, from another seed, found a lower form, by over 0.02 J/m², in 0 of 40 bare films that keep their phase. The largest gain was 0.00 J/m², or 0% of their mean surface energy.", "The records give the forms so found, but a film with no such start may have missed as much.", "In PBEsol, Quantum ESPRESSO's energies for each area differ from VASP's by 1.1% on average, in 82 of our bare films.", "On average over the 83 of our bare TiO2 films that had both, one-shot HSE06 differs from self-consistent HSE06 by 1.2% in the energy for each area, -0.04 eV (-0.4%) in the ionisation energy and +0.40 eV (+10.1%) in the gap.", "All these functionals put the anatase, brookite and α-PbO₂-type crystals under rutile, but calorimetry has the first two 27 and 7 meV per cation over it (Ranade et al., 2002), so comparisons of TiO2's phases are biased against rutile."], "thickness_at_the_crystal's_density_nm": 1.73, "r²SCAN+rVV10_phase": "Of the 78 bonds that its middle has as cut, it has broken 0, and it has made 0 new. As vectors they lie 0.05 Å from the crystal's. The coordination there is 5.8. So it keeps its phase.", "energies": {"about": "The film's energy over that of its crystal, for the area of its two faces, so it's their mean.", "surface_energy_J_per_m2": {"r²SCAN+rVV10": 1.218, "r²SCAN": 0.999, "PBEsol": 0.893, "LDA": 1.117, "one-shot HSE06": 0.868, "spread_as_percent_of_the_main_value": 29}, "the_compound's_usual_phase": "rutile (P4₂/mnm)", "the_film's_energy_over_that_phase's_crystal_meV_per_cation": {"r²SCAN+rVV10": 265.3, "r²SCAN": 201.9, "PBEsol": 164.2, "LDA": 226.2, "one-shot HSE06": 157.6}, "its_own_crystal's_part_of_that_meV_per_cation": {"r²SCAN+rVV10": -15.8, "r²SCAN": -28.7, "PBEsol": -41.9, "LDA": -31.7, "one-shot HSE06": -42.7}}, "r²SCAN+rVV10_stress": {"about": "The film's stress beyond its crystal's, as the mean of its two faces. It's positive where a face would shrink, and x is along the cell's first axis.", "surface_stress_N_per_m": {"xx": 0.74, "yy": -0.34, "xy": 0.22}}, "levels_eV": {"the_top's_vacuum_over_the_bottom's": {"r²SCAN+rVV10": 0.0, "r²SCAN": 0.0, "PBEsol": 0.0, "LDA": 0.0}, "about_the_edges": "Against the vacuum beside each face. The film's own edges are its last filled and first empty levels, wherever in the film they lie. The crystal's edges are those of the bulk, placed by the mean potential at the middle layers' cations, so they leave out surface states and confinement.", "the_film's_own_edges": {"r²SCAN+rVV10": {"top": {"ionisation_energy": 7.6, "electron_affinity": 4.79}, "bottom": {"ionisation_energy": 7.61, "electron_affinity": 4.8}, "gap": 2.81}, "one-shot HSE06": {"top": {"ionisation_energy": 8.3, "electron_affinity": 3.96}, "bottom": {"ionisation_energy": 8.3, "electron_affinity": 3.97}, "gap": 4.33}}, "the_crystal's_edges": {"r²SCAN+rVV10": {"top": {"ionisation_energy": 7.62, "electron_affinity": 4.89}, "bottom": {"ionisation_energy": 7.62, "electron_affinity": 4.9}, "gap": 2.73}, "one-shot HSE06": {"top": {"ionisation_energy": 8.31, "electron_affinity": 4.07}, "bottom": {"ionisation_energy": 8.31, "electron_affinity": 4.08}, "gap": 4.23}}}, "r²SCAN+rVV10_structure": {"about": "Coordinations are Hoppe's effective ones, with their weighted bond lengths. An anion's charge is Bader's, with its hydrogens'. A face's anions are those down to 1.2 Å under its outer layer of cations. As cut, each layer has cations at more than one height, and the spacings are between the layers' mean heights, not between single planes.", "space_group_within_0.05_A": "P-1", "its_cut_leaves_two_like_faces": true, "the_crystal": {"coordination": 5.8, "bond_A": 1.943, "bader_charge_e": 2.35, "anions": ["16 O on 3 cations at 1.96 Å, -1.18 e"]}, "layers_of_cations_from_the_top": {"coordination": [4.9, 5.6, 5.8, 5.6, 4.9], "bond_A": [1.9, 1.94, 1.942, 1.94, 1.9], "bader_charge_e": [2.29, 2.34, 2.35, 2.34, 2.29]}, "spacings_between_them_A": [3.442, 3.464, 3.464, 3.441], "their_changes_from_the_crystal's_percent": [-0.4, 0.3, 0.3, -0.4], "each_face's_anions_and_any_foreign_ones_inside": {"top": ["5 O on 2 cations at 1.83 Å, -1.06 e", "9 O on 3 cations at 1.97 Å, -1.19 e"], "bottom": ["5 O on 2 cations at 1.83 Å, -1.06 e", "9 O on 3 cations at 1.97 Å, -1.19 e"]}, "cell_A": [[7.474, 0.0, 0.0], [-3.512, 9.897, 0.0], [0.0, 0.0, 31.8]], "fractional_positions": {"O": "0.5273 0.6552 0.7803; 0.8494 0.5473 0.7559; 0.8872 0.8307 0.7555; 0.3878 0.3106 0.7536; 0.2120 0.0400 0.7391; 0.1989 0.5160 0.7328; 0.7130 0.2638 0.7316; 0.2292 0.8012 0.7250; 0.0383 0.2782 0.7153; 0.5297 0.7522 0.7087; 0.5513 0.0280 0.7071; 0.5594 0.5149 0.6976; 0.8624 0.7193 0.6851; 0.9038 0.0012 0.6825; 0.3681 0.2386 0.6788; 0.9180 0.4792 0.6713; 0.2242 0.9288 0.6554; 0.2427 0.4130 0.6459; 0.7898 0.1824 0.6453; 0.2884 0.6927 0.6438; 0.5864 0.8996 0.6301; 0.6120 0.3863 0.6204; 0.1086 0.1325 0.6141; 0.6177 0.6555 0.6126; 0.9337 0.6230 0.6064; 0.4436 0.1407 0.6032; 0.9361 0.8886 0.5955; 0.9630 0.3790 0.5864; 0.2578 0.5802 0.5739; 0.3022 0.8577 0.5719; 0.7666 0.0981 0.5711; 0.3291 0.3453 0.5625; 0.6198 0.7848 0.5455; 0.1885 0.0337 0.5373; 0.6502 0.2749 0.5369; 0.6955 0.5499 0.5354; 0.9876 0.7524 0.5216; 0.0182 0.2427 0.5126; 0.5111 0.9915 0.5051; 0.0181 0.5076 0.5028; 0.3379 0.4821 0.4972; 0.8450 0.9983 0.4949; 0.3379 0.7470 0.4874; 0.3685 0.2373 0.4784; 0.6605 0.4399 0.4646; 0.7059 0.7148 0.4631; 0.1676 0.9560 0.4627; 0.7363 0.2049 0.4545; 0.0270 0.6445 0.4375; 0.5896 0.8916 0.4289; 0.0539 0.1320 0.4281; 0.0983 0.4095 0.4261; 0.3931 0.6107 0.4136; 0.4200 0.1011 0.4045; 0.9125 0.8490 0.3968; 0.4224 0.3667 0.3936; 0.7384 0.3342 0.3874; 0.2475 0.8572 0.3859; 0.7442 0.6034 0.3796; 0.7697 0.0902 0.3699; 0.0677 0.2970 0.3562; 0.5663 0.8073 0.3547; 0.1134 0.5767 0.3541; 0.1319 0.0609 0.3446; 0.4382 0.5106 0.3287; 0.9881 0.7512 0.3212; 0.4523 0.9885 0.3175; 0.4937 0.2704 0.3149; 0.7967 0.4748 0.3024; 0.8048 0.9617 0.2929; 0.8264 0.2376 0.2914; 0.3178 0.7116 0.2846; 0.1269 0.1885 0.2750; 0.6431 0.7258 0.2684; 0.1572 0.4737 0.2672; 0.1441 0.9497 0.2609; 0.9683 0.6791 0.2464; 0.4689 0.1590 0.2446; 0.5066 0.4424 0.2441; 0.8287 0.3345 0.2197", "Ti": "0.3489 0.6866 0.7473; 0.7205 0.6657 0.7414; 0.4326 0.1683 0.7260; 0.9190 0.4261 0.7255; 0.0436 0.8961 0.7114; 0.3104 0.3833 0.7097; 0.8185 0.1399 0.6988; 0.4203 0.8672 0.6772; 0.7303 0.5751 0.6527; 0.1146 0.5342 0.6258; 0.3312 0.2857 0.6189; 0.8410 0.0199 0.6163; 0.2227 0.9914 0.6001; 0.7064 0.2615 0.5968; 0.4405 0.7437 0.5905; 0.8227 0.7102 0.5703; 0.1242 0.4134 0.5390; 0.5098 0.3906 0.5172; 0.7333 0.1376 0.5109; 0.2355 0.8804 0.5099; 0.1206 0.1093 0.4900; 0.6228 0.8522 0.4891; 0.8463 0.5991 0.4828; 0.2320 0.5763 0.4610; 0.5333 0.2795 0.4297; 0.9155 0.2460 0.4095; 0.6497 0.7282 0.4032; 0.1334 0.9983 0.3999; 0.5151 0.9698 0.3837; 0.0249 0.7039 0.3811; 0.2414 0.4555 0.3741; 0.6259 0.4146 0.3473; 0.9358 0.1226 0.3228; 0.5377 0.8498 0.3012; 0.0458 0.6064 0.2902; 0.3125 0.0936 0.2886; 0.4371 0.5636 0.2745; 0.9236 0.8215 0.2741; 0.6356 0.3241 0.2586; 0.0072 0.3032 0.2527"}}, "run_times": ["a crystal's r²SCAN+rVV10 relaxation in VASP, with steps from PET-MAD (24 atoms): 976 s on 16 vCPUs (Intel Xeon).", "a search of the faces with the learned potential PET-MAD, 3 runs (120 atoms): 424 to 3,330 s each on 16 vCPUs (AMD EPYC, Intel Xeon).", "a film's r²SCAN+rVV10 relaxation in VASP, with steps from PET-MAD (120 atoms): 3,223 s on 32 vCPUs (Intel Xeon).", "relaxations with the learned potential PET-MAD, 2 runs (120 atoms): 45 to 56 s each on 8 vCPUs (AMD EPYC).", "a film's single points in VASP, in r²SCAN+rVV10, r²SCAN, PBEsol and the LDA, with Bader's charges by critic2 (120 atoms): 5,781 s on 32 vCPUs (AMD EPYC).", "a film's one-shot HSE06 single point in VASP, after one in r²SCAN+rVV10 (120 atoms): 7,904 s on 32 vCPUs (AMD EPYC).", "a crystal's single points in VASP, in r²SCAN+rVV10, r²SCAN, PBEsol and the LDA, with Bader's charges by critic2, 2 runs (24 atoms): 380 to 640 s each on 16 vCPUs (AMD EPYC, Intel Xeon).", "a crystal's one-shot HSE06 single point in VASP, after one in r²SCAN+rVV10, 2 runs (24 atoms): 318 to 846 s each on 16 vCPUs (AMD EPYC).", "a crystal's r²SCAN+rVV10 relaxation in VASP, with steps from PET-MAD (6 atoms): 218 s on 8 vCPUs (AMD EPYC).", "a crystal's single points in VASP, in r²SCAN+rVV10, r²SCAN, PBEsol and the LDA, with Bader's charges by critic2 (6 atoms): 170 s on 8 vCPUs (AMD EPYC).", "a crystal's one-shot HSE06 single point in VASP, after one in r²SCAN+rVV10 (6 atoms): 351 s on 8 vCPUs (AMD EPYC)."]}